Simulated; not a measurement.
{"formula": "Rb3AuGe4", "space_group": "Pmmn", "property": "point defect", "of": {"defect": "As on Ge's site", "site": ["Ge", "4f", 0.5543, 0.25, 0.5576]}, "method": {"name": "r²SCAN supercell at one k-point, searched from several starting structures in PBEsol, corrected for its size, and set against HSE06's band edges", "program": "VASP 6.6.1, with our DFT code for the band edges and the permittivity, and pydefect 0.10.1 for the correction"}, "notes": ["Charges from +1 to −1 were calculated, in a supercell of 64 atoms whose images lie 13.9 Å apart. There, at one mean-value k-point, away from Γ, VASP relaxed eleven defect structures with PBEsol, and then, with r²SCAN, the best at each charge that the defect held. A relaxation stops, often at its first step in the second functional, once it is predicted to gain under 4 meV more in the first or 8 meV in the second, and that gain is counted. One that runs out of steps may have up to 50 meV left. The size correction (after Kumagai and Oba) uses a static permittivity of 9.1 to 16.0 by axis. Of two sites it is on the one that is lowest at a charge of +1, by 0.04 eV in PBEsol. Its other charges were started only there, and on another site its levels may differ.", "Only the nearest neighbours are listed, so longer bonds may be left out.", "The remaining notes are on the crystal's structure and ground state.", "In an intermetallic compound, boride, carbide or silicide of a transition metal, the gap in r²SCAN can be too wide as well as too narrow."], "caution": "Some of these results are doubtful; see the notes after them.", "values": {"host_band_gap_eV": 1.32, "stable_charges": [1, 0], "further_charges_may_be_stable": true, "transition_levels": [{"charges": "+1/0", "above_valence_band_eV": null, "below_conduction_band_eV": null}], "formation_energy_with_fermi_level_at_valence_band_top_eV": {"+1": -0.26, "0": null}, "formation_energy_with_fermi_level_in_mid_gap_eV": 0.4, "growth_for_these_energies": {"favours_the_defect": "most", "chemical_potentials_from_elements_at_0_K_eV": {"As": -0.67, "Ge": -0.04}, "in_equilibrium_with": ["solid Rb₈Au₃Ge₄₃ (structure by analogy)", "solid Rb₂AuAs (structure by analogy)", "solid Rb₂GeAs₂ (structure by analogy)"]}, "unpaired_electrons": {"+1": 0, "0": 1}}, "structure": {"origin_choice": 2, "cell": {"a": 6.943, "b": 12.505, "c": 6.136}, "sites": [["Rb", "2a", 0.25, 0.25, 0.0705], ["Rb", "4e", 0.25, 0.0149, 0.6661], ["Au", "2b", 0.25, 0.75, 0.8096], ["Ge", "4e", 0.25, 0.6404, 0.1724], ["Ge", "4f", 0.5543, 0.25, 0.5576]], "relaxed_in": "r²SCAN", "starting_structure": "a measured one from the Crystallography Open Database"}, "ground_state": {"method": "r²SCAN", "program": "our DFT code", "energy_above_hull_meV_per_atom": 0, "magnetic_order": "none"}, "notes_on_the_results": {"notes": ["Aligned by the mean electrostatic potential, HSE06's valence-band top lies 0.17 eV below r²SCAN's, and its conduction-band bottom 0.08 eV above r²SCAN's, whose gap is 1.07 eV with the supercell's settings. These values leave out spin–orbit coupling, which narrows the ground state's gap by 0.09 eV. Unless it is said below, a deep level stays put while those edges move, so its depth changes by that edge's shift.", "It isn't known whether the defect can turn negative.", "At a charge of +1, it has 3 Ge at 2.52 to 2.67 Å and 1 Au at 2.67 Å, where Ge had 3 Ge at 2.54 to 2.72 Å and 1 Au at 2.63 Å. At a charge of 0 the defect has the localised electron. 26% of its orbital is on one Ge, with 22% on one As and 12% on one Au nearby. The Ge's 2 bonds to Ge, of 2.56 Å, lengthen by 0.01 Å, its bond to Au, of 2.64 Å, shortens by 0.03 Å, and its bond to As, of 2.67 Å, lengthens by 0.39 Å. The Ge moves 0.23 Å relative to those neighbours.", "The following capture's numbers are only for information, and aren't settled, since the energy of one of its two charges isn't. At a charge of 0 the defect can capture a hole from the valence-band top, which frees 1.08 eV. The atoms then move, by 4.2 amu^½ Å in mass-weighted distance, and give 0.46 eV to phonons, so the emission peaks at 0.62 eV. Of that relaxation, 0.07 eV is the correction for the cell's size, mostly for the ions' polarisation beyond it. The motion and its forces are only those within the cell. By the forces that set off that motion, the phonons' mean energy is 17 meV, and so the Huang–Rhys factor is 27. That makes the band 0.21 eV wide at half its height in the cold, and 0.37 eV at 300 K. The two states' parabolas cross 0.21 eV up, which is the classical barrier to capture without light. Any error in HSE06's gap passes into these energies.", "At a charge of −1 the extra electrons spread widely from each of the search's usual starting structures that settled in PBEsol, whose conduction band lies too low. So four distorted starting structures were relaxed again at a k-point where that band lies 0.08 eV higher. The lowest structure that kept those electrons localised wasn't the best at that charge back at the usual k-point. A DX centre isn't ruled out.", "At a charge of 0 the electron is loosely trapped. In our tests such ones came out up to 1.1 eV deeper than in HSE06, so that charge's energy and levels aren't settled.", "These numbers aren't settled, and are only for information. With the Fermi level at the valence-band top, the formation energy came out at 0.82 eV at a charge of 0. A localised carrier's energy is from an orbital of the distorted cell without it, and moves with its band edge from r²SCAN to HSE06. Counted from the valence-band top, the runs put the level (+1/0) at 1.08 eV.", "With the Fermi level less than 0.26 eV above the valence-band top its energy is below zero, so it would form until it had pushed the Fermi level back."], "on_the_method": {"known_error": "Twenty donors' levels were 0.15 eV from measured ones on average, but the seven deeper than 0.1 eV were 0.4 off and the worst 1.4; formation energies were 0.5 eV off for Schottky and Frenkel pairs, nearly all in halides, and a like calculation of neutral oxygen vacancies was 0.8 eV off."}}, "run_times": {"this_property": ["Our DFT code, r²SCAN single point (16 atoms, 18 k-points): 15 s on 4 vCPUs (AMD EPYC).", "Our DFT code, HSE06 single point with band energies (16 atoms, 32 k-points, bands at 5 k-points): 3.3 min on 32 vCPUs (AMD EPYC).", "Our DFT code, r²SCAN single point with band energies (16 atoms, 75 k-points, bands at 4 k-points): 29 s on 4 vCPUs (AMD EPYC).", "Our DFT code, r²SCAN DFPT Γ-point phonons, permittivity and Born charges with their ground state (16 atoms, 48 k-points, 168-point k-mesh for the density and further k-points of its own for the field's response): 4.0 min on 16 vCPUs (AMD EPYC).", "pydefect, finite-size charge corrections, 21 runs: 2 to 4 s each on 4 vCPUs, summing to 50 s.", "Its runs, timed or not, include those on the perfect crystal, and any on an element, but not those behind its hull of competing phases."]}}